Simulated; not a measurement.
{"series": "Responses to fields and strains: Fluorite oxides with 1 Sr on cation sites and 1 anion vacancy, in a cell of 32 formula units, stress-free", "what_changes": "the host", "about": "These values are gathered from the members' own records, and the series may have further members that aren't given here. A pair of members is compared in the methods that have both. The methods disagree on it if two put it in opposite orders, each by more than any stated margin, and it's otherwise too close to tell if one is within that margin. Signs are counted likewise. A percentage is null where the mean size is within the margin. Agreement between methods doesn't show that they're right.", "quantities": [{"quantity": "the polar phase's mean static permittivity", "methods_and_checks": ["DFT, for one domain at 0 K, from structures that the learned potential PET-MAD proposed. Each functional has its own relaxations. Against measurements, the static permittivity of stress-free cells in r²SCAN+rVV10 had errors of −31 to +145% (8 values) in HfO2 and its alloys and −11 to +27% (6 values) in ZrO2 and its alloys."], "members": [{"member": "Hf0.5Zr0.5O2", "r²SCAN+rVV10": 23.1, "r²SCAN": 23.9, "PBEsol": 24.5, "LDA": 23.0, "HSE06": 23.0}, {"member": "HfO2", "r²SCAN+rVV10": 21.0, "r²SCAN": 21.8, "PBEsol": 22.4, "LDA": 21.2, "HSE06": 21.0}, {"member": "ZrO2", "r²SCAN+rVV10": 25.2, "r²SCAN": 26.0, "PBEsol": 26.5, "LDA": 24.8, "HSE06": 25.1}, {"member": "Hf0.75Zr0.25O2", "r²SCAN+rVV10": 22.0, "r²SCAN": 22.7, "PBEsol": 23.3, "LDA": 22.0, "HSE06": 21.9}, {"member": "Hf0.25Zr0.75O2", "r²SCAN+rVV10": 24.2, "r²SCAN": 25.1, "PBEsol": 25.6, "LDA": 24.0, "HSE06": 24.1}], "agreement": {"margin": 0.2, "all methods": {"on_each_member's_sign": {"agree": 5, "disagree": 0}, "on_each_pair's_order": {"agree": 10, "disagree": 0}}, "r²SCAN against r²SCAN+rVV10": {"on_each_member's_sign": {"agree": 5, "disagree": 0}, "on_each_pair's_order": {"agree": 10, "disagree": 0}, "mean_difference": 0.8, "mean_absolute_difference_as_percent_of_the_mean_size": 3.5, "mean_absolute_difference_in_changes_between_members_as_percent_of_their_mean_size": 3.8}, "PBEsol against r²SCAN+rVV10": {"on_each_member's_sign": {"agree": 5, "disagree": 0}, "on_each_pair's_order": {"agree": 10, "disagree": 0}, "mean_difference": 1.36, "mean_absolute_difference_as_percent_of_the_mean_size": 5.9, "mean_absolute_difference_in_changes_between_members_as_percent_of_their_mean_size": 2.8}, "LDA against r²SCAN+rVV10": {"on_each_member's_sign": {"agree": 5, "disagree": 0}, "on_each_pair's_order": {"agree": 10, "disagree": 0}, "mean_difference": -0.1, "mean_absolute_difference_as_percent_of_the_mean_size": 0.8, "mean_absolute_difference_in_changes_between_members_as_percent_of_their_mean_size": 13.2}, "HSE06 against r²SCAN+rVV10": {"on_each_member's_sign": {"agree": 5, "disagree": 0}, "on_each_pair's_order": {"agree": 10, "disagree": 0}, "mean_difference": -0.08, "mean_absolute_difference_as_percent_of_the_mean_size": 0.3, "mean_absolute_difference_in_changes_between_members_as_percent_of_their_mean_size": 1.9}}}, {"quantity": "the polar phase's e33, in C/m²", "methods_and_checks": ["DFT, for one domain at 0 K, from structures that the learned potential PET-MAD proposed. Each functional has its own relaxations. Signs are for an axis along the polarisation, as counted from the fluorite structure. This quantity wasn't checked against measurements in HfO2 or ZrO2."], "members": [{"member": "Hf0.5Zr0.5O2", "r²SCAN+rVV10": -1.49, "r²SCAN": -1.32, "PBEsol": -1.39, "LDA": -1.6, "HSE06": -1.27}, {"member": "HfO2", "r²SCAN+rVV10": -1.39, "r²SCAN": -1.26, "PBEsol": -1.32, "LDA": -1.46, "HSE06": -1.27}, {"member": "ZrO2", "r²SCAN+rVV10": -1.6, "r²SCAN": -1.4, "PBEsol": -1.49, "LDA": -1.74, "HSE06": -1.31}, {"member": "Hf0.75Zr0.25O2", "r²SCAN+rVV10": -1.47, "r²SCAN": -1.31, "PBEsol": -1.37, "LDA": -1.56, "HSE06": -1.28}, {"member": "Hf0.25Zr0.75O2", "r²SCAN+rVV10": -1.56, "r²SCAN": -1.37, "PBEsol": -1.45, "LDA": -1.69, "HSE06": -1.3}], "agreement": {"margin": 0.015, "all methods": {"on_each_member's_sign": {"agree": 5, "disagree": 0}, "on_each_pair's_order": {"agree": 6, "disagree": 0, "too_close_to_tell": 4}}, "r²SCAN against r²SCAN+rVV10": {"on_each_member's_sign": {"agree": 5, "disagree": 0}, "on_each_pair's_order": {"agree": 9, "disagree": 0, "too_close_to_tell": 1}, "mean_difference": 0.17, "mean_absolute_difference_as_percent_of_the_mean_size": 11.3, "mean_absolute_difference_in_changes_between_members_as_percent_of_their_mean_size": 33.3}, "PBEsol against r²SCAN+rVV10": {"on_each_member's_sign": {"agree": 5, "disagree": 0}, "on_each_pair's_order": {"agree": 10, "disagree": 0}, "mean_difference": 0.098, "mean_absolute_difference_as_percent_of_the_mean_size": 6.5, "mean_absolute_difference_in_changes_between_members_as_percent_of_their_mean_size": 17.6}, "LDA against r²SCAN+rVV10": {"on_each_member's_sign": {"agree": 5, "disagree": 0}, "on_each_pair's_order": {"agree": 10, "disagree": 0}, "mean_difference": -0.108, "mean_absolute_difference_as_percent_of_the_mean_size": 7.2, "mean_absolute_difference_in_changes_between_members_as_percent_of_their_mean_size": 35.3}, "HSE06 against r²SCAN+rVV10": {"on_each_member's_sign": {"agree": 5, "disagree": 0}, "on_each_pair's_order": {"agree": 6, "disagree": 0, "too_close_to_tell": 4}, "mean_difference": 0.216, "mean_absolute_difference_as_percent_of_the_mean_size": 14.4, "mean_absolute_difference_in_changes_between_members_as_percent_of_their_mean_size": 80.4}}}, {"quantity": "the polar phase's d33 with its plane clamped, in pm/V", "methods_and_checks": ["DFT, for one domain at 0 K, from structures that the learned potential PET-MAD proposed. Each functional has its own relaxations. Signs are for an axis along the polarisation, as counted from the fluorite structure. This quantity wasn't checked against measurements in HfO2 or ZrO2."], "members": [{"member": "Hf0.5Zr0.5O2", "r²SCAN+rVV10": -4.02, "r²SCAN": -3.53, "PBEsol": -3.88, "LDA": -4.33, "HSE06": -3.28}, {"member": "HfO2", "r²SCAN+rVV10": -3.6, "r²SCAN": -3.25, "PBEsol": -3.55, "LDA": -3.81, "HSE06": -3.22}, {"member": "ZrO2", "r²SCAN+rVV10": -4.48, "r²SCAN": -3.86, "PBEsol": -4.27, "LDA": -4.87, "HSE06": -3.45}, {"member": "Hf0.75Zr0.25O2", "r²SCAN+rVV10": -3.89, "r²SCAN": -3.44, "PBEsol": -3.77, "LDA": -4.16, "HSE06": -3.27}, {"member": "Hf0.25Zr0.75O2", "r²SCAN+rVV10": -4.31, "r²SCAN": -3.74, "PBEsol": -4.13, "LDA": -4.67, "HSE06": -3.4}], "agreement": {"margin": 0.05, "all methods": {"on_each_member's_sign": {"agree": 5, "disagree": 0}, "on_each_pair's_order": {"agree": 7, "disagree": 0, "too_close_to_tell": 3}}, "r²SCAN against r²SCAN+rVV10": {"on_each_member's_sign": {"agree": 5, "disagree": 0}, "on_each_pair's_order": {"agree": 10, "disagree": 0}, "mean_difference": 0.496, "mean_absolute_difference_as_percent_of_the_mean_size": 12.2, "mean_absolute_difference_in_changes_between_members_as_percent_of_their_mean_size": 30.3}, "PBEsol against r²SCAN+rVV10": {"on_each_member's_sign": {"agree": 5, "disagree": 0}, "on_each_pair's_order": {"agree": 10, "disagree": 0}, "mean_difference": 0.14, "mean_absolute_difference_as_percent_of_the_mean_size": 3.4, "mean_absolute_difference_in_changes_between_members_as_percent_of_their_mean_size": 17.4}, "LDA against r²SCAN+rVV10": {"on_each_member's_sign": {"agree": 5, "disagree": 0}, "on_each_pair's_order": {"agree": 10, "disagree": 0}, "mean_difference": -0.308, "mean_absolute_difference_as_percent_of_the_mean_size": 7.6, "mean_absolute_difference_in_changes_between_members_as_percent_of_their_mean_size": 20.6}, "HSE06 against r²SCAN+rVV10": {"on_each_member's_sign": {"agree": 5, "disagree": 0}, "on_each_pair's_order": {"agree": 7, "disagree": 0, "too_close_to_tell": 3}, "mean_difference": 0.736, "mean_absolute_difference_as_percent_of_the_mean_size": 18.1, "mean_absolute_difference_in_changes_between_members_as_percent_of_their_mean_size": 72.9}}}, {"quantity": "the tetragonal phase's mean static permittivity", "methods_and_checks": ["DFT, for one domain at 0 K, from structures that the learned potential PET-MAD proposed. Each functional has its own relaxations. Against measurements, the static permittivity of stress-free cells in r²SCAN+rVV10 had errors of −31 to +145% (8 values) in HfO2 and its alloys and −11 to +27% (6 values) in ZrO2 and its alloys."], "members": [{"member": "Hf0.5Zr0.5O2", "note": "In r²SCAN+rVV10, r²SCAN and HSE06 the tetragonal cell has distorted with the cell's own period, and only 33 to 59% of the Hf and Zr that could have eight bonds keep them. That can halve its permittivity. The other methods are in a less distorted form. The tetragonal phase's atoms moved further after its cell was relaxed, which leaves a stress of 1.2 GPa in r²SCAN+rVV10.", "r²SCAN+rVV10": 37.4, "r²SCAN": 32.7, "PBEsol": 66.2, "LDA": 50.4, "HSE06": 31.5}, {"member": "HfO2", "note": "In every method the tetragonal cell has distorted with the cell's own period, and only 26 to 33% of the Hf and Zr that could have eight bonds keep them. That can halve its permittivity. The tetragonal phase's atoms moved further after its cell was relaxed, which leaves a stress of 0.6 GPa in r²SCAN+rVV10.", "r²SCAN+rVV10": 29.2, "PBEsol": 29.0, "LDA": 29.8}, {"member": "ZrO2", "r²SCAN+rVV10": 52.5, "r²SCAN": 66.1, "PBEsol": 56.5, "LDA": 41.0, "HSE06": 79.3}, {"member": "Hf0.75Zr0.25O2", "note": "In every method the tetragonal cell has distorted with the cell's own period, and only 22 to 33% of the Hf and Zr that could have eight bonds keep them. That can halve its permittivity. The tetragonal phase's ions don't respond linearly to fields of ±1 MV/cm in r²SCAN+rVV10, so its linear values may hold only for much smaller ones.", "r²SCAN+rVV10": 31.3, "r²SCAN": 27.7, "PBEsol": 32.4, "LDA": 27.9, "HSE06": 26.8}, {"member": "Hf0.25Zr0.75O2", "note": "In r²SCAN+rVV10, r²SCAN, PBEsol and HSE06 the tetragonal cell has distorted with the cell's own period, and only 55 to 74% of the Hf and Zr that could have eight bonds keep them. That can halve its permittivity.", "r²SCAN+rVV10": 37.5, "r²SCAN": 40.5, "PBEsol": 37.1, "LDA": 39.0, "HSE06": 55.4}], "agreement": {"margin": 0.4, "all methods": {"on_each_member's_sign": {"agree": 5, "disagree": 0}, "on_each_pair's_order": {"agree": 7, "disagree": 3}}, "PBEsol against r²SCAN+rVV10": {"on_each_member's_sign": {"agree": 5, "disagree": 0}, "on_each_pair's_order": {"agree": 8, "disagree": 1, "too_close_to_tell": 1}, "mean_difference": 6.66, "mean_absolute_difference_as_percent_of_the_mean_size": 18.4, "mean_absolute_difference_in_changes_between_members_as_percent_of_their_mean_size": 118.6}, "LDA against r²SCAN+rVV10": {"on_each_member's_sign": {"agree": 5, "disagree": 0}, "on_each_pair's_order": {"agree": 7, "disagree": 2, "too_close_to_tell": 1}, "mean_difference": 0.04, "mean_absolute_difference_as_percent_of_the_mean_size": 16.0, "mean_absolute_difference_in_changes_between_members_as_percent_of_their_mean_size": 102.1}, "r²SCAN against r²SCAN+rVV10": {"on_each_member's_sign": {"agree": 4, "disagree": 0}, "on_each_pair's_order": {"agree": 5, "disagree": 0, "too_close_to_tell": 1}, "mean_difference": 2.07, "mean_absolute_difference_as_percent_of_the_mean_size": 15.7, "mean_absolute_difference_in_changes_between_members_as_percent_of_their_mean_size": 96.5}, "HSE06 against r²SCAN+rVV10": {"on_each_member's_sign": {"agree": 4, "disagree": 0}, "on_each_pair's_order": {"agree": 5, "disagree": 0, "too_close_to_tell": 1}, "mean_difference": 8.57, "mean_absolute_difference_as_percent_of_the_mean_size": 34.7, "mean_absolute_difference_in_changes_between_members_as_percent_of_their_mean_size": 189.2}}}, {"quantity": "the monoclinic phase's mean static permittivity", "methods_and_checks": ["DFT, for one domain at 0 K, from structures that the learned potential PET-MAD proposed. Each functional has its own relaxations. Against measurements, the static permittivity of stress-free cells in r²SCAN+rVV10 had errors of −31 to +145% (8 values) in HfO2 and its alloys and −11 to +27% (6 values) in ZrO2 and its alloys."], "members": [{"member": "Hf0.5Zr0.5O2", "r²SCAN+rVV10": 18.6, "r²SCAN": 19.1, "PBEsol": 19.6, "LDA": 18.5, "HSE06": 18.3}, {"member": "HfO2", "r²SCAN+rVV10": 17.4, "r²SCAN": 17.8, "PBEsol": 18.4, "LDA": 17.5, "HSE06": 17.1}, {"member": "ZrO2", "r²SCAN+rVV10": 19.9, "r²SCAN": 20.3, "PBEsol": 20.7, "LDA": 19.5, "HSE06": 19.5}, {"member": "Hf0.75Zr0.25O2", "r²SCAN+rVV10": 18.0, "r²SCAN": 18.4, "PBEsol": 19.0, "LDA": 18.0, "HSE06": 17.7}, {"member": "Hf0.25Zr0.75O2", "r²SCAN+rVV10": 19.3, "r²SCAN": 19.7, "PBEsol": 20.2, "LDA": 19.0, "HSE06": 19.0}], "agreement": {"margin": 0.2, "all methods": {"on_each_member's_sign": {"agree": 5, "disagree": 0}, "on_each_pair's_order": {"agree": 10, "disagree": 0}}, "r²SCAN against r²SCAN+rVV10": {"on_each_member's_sign": {"agree": 5, "disagree": 0}, "on_each_pair's_order": {"agree": 10, "disagree": 0}, "mean_difference": 0.42, "mean_absolute_difference_as_percent_of_the_mean_size": 2.3, "mean_absolute_difference_in_changes_between_members_as_percent_of_their_mean_size": 3.2}, "PBEsol against r²SCAN+rVV10": {"on_each_member's_sign": {"agree": 5, "disagree": 0}, "on_each_pair's_order": {"agree": 10, "disagree": 0}, "mean_difference": 0.94, "mean_absolute_difference_as_percent_of_the_mean_size": 5.0, "mean_absolute_difference_in_changes_between_members_as_percent_of_their_mean_size": 7.9}, "LDA against r²SCAN+rVV10": {"on_each_member's_sign": {"agree": 5, "disagree": 0}, "on_each_pair's_order": {"agree": 10, "disagree": 0}, "mean_difference": -0.14, "mean_absolute_difference_as_percent_of_the_mean_size": 1.0, "mean_absolute_difference_in_changes_between_members_as_percent_of_their_mean_size": 20.6}, "HSE06 against r²SCAN+rVV10": {"on_each_member's_sign": {"agree": 5, "disagree": 0}, "on_each_pair's_order": {"agree": 10, "disagree": 0}, "mean_difference": -0.32, "mean_absolute_difference_as_percent_of_the_mean_size": 1.7, "mean_absolute_difference_in_changes_between_members_as_percent_of_their_mean_size": 3.2}}}]}